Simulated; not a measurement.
{"material": "Zr₅Pb₃ on AlGaN₂(000-1)", "family": "contacts to nitride semiconductors", "design": {"semiconductor": "AlGaN2", "face": "(000-1)", "contact": "Zr5Pb3"}, "name": "Zr₅Pb₃ on AlGaN₂(000-1)", "semiconductor": "AlGaN2", "semiconductor_face": "(000-1)", "contact": "Zr5Pb3", "contact_structure": "relaxed from COD 1522609", "contact_space_group": "P6_3/mcm", "spin": "none, so any magnetic order is left out", "terminating_element": null, "segregated_element": null, "method": "Periodic cells of alternating semiconductor and contact, each with two interfaces and its own orientation of the contact, which takes the strain. The learned potential PET-MAD chose each cell's endings and arrangement. Our DFT code then relaxed all but the semiconductor's middle in r²SCAN (with that build's own PAW datasets, at 510 eV). That build's own runs of the bulk crystals set its energies and levels against tables of the crystals' lattices, energies of formation and HSE06 band edges. Those tables and the comparison with measurements were made beforehand, with older builds of our DFT code. The potential searched the cell twice, on slabs with 6 and with 12 Å of the contact, and the first structure was kept unless the second was over 0.02 J/m² lower by that potential. A barrier joins r²SCAN's Fermi level to the bulk's HSE06 band edges through the electrostatic potential in that middle, with spin–orbit coupling in the valence edge. It is the named face's, and the interface energy is the mean of that face's and the opposite one's. The interface energy is against the bulk semiconductor and the strained contact, whose strain energy is the learned potential's, at the chemical potentials given, which are in the middle of any range that is left free, and against the pure element for any added atoms. That with no reservoir has each cell at the potentials that favour it least, of those that the two crystals allow with the difference between the two mixed elements held as given. A relaxation has settled once its forces are under 0.12 eV/Å and the next step promises under 0.03 eV, or once they are under 0.35 eV/Å and two steps have gained under 0.03 eV.", "check_against_measurements": {"summary": "This method failed its comparison with measurements on such contacts. Against published electron barriers of 13 contacts on GaN and AlN, it was 1.16 eV off (root mean square), though studies of n-type and p-type layers differ by more than that among themselves. Within one study, the difference between two contacts was 1.00 eV off, which is worse than the 0.42 eV of predicting none. AlGaN₂, BN, most compounds and interface energies are unchecked. That comparison came before the search was made to favour stoichiometric faces, and a rerun of most of its cases was still worse than predicting none. The calculated gaps of GaN and AlN are 3.15 and 5.61 eV, against a measured 3.43 (Liu et al., MRS Proceedings) and 6.02 (Physical Review B 82, 075208, 2010). So these values are this method's, and aren't known to be a real contact's.", "properties": {}}, "notes": ["across this face the ordered alloy is a stack of pure planes, and each face is tried with only three of its four endings, so which parent compound's layer the contact meets, and a surplus of up to a plane, needn't be a preference", "on this polar face the barrier is rough, as the potential's slope in the semiconductor's middle is followed in a straight line to the face", "every interface is clean and at 0 K; the search lets the outer 3 to 4 Å of each crystal mix, which for a reactive metal can take up most or all of the contact, as that may be only 11 Å thick", "the search is short and can miss the lowest arrangement, and the barriers have no image lowering or band bending", "the k-mesh is shifted to leave out the zone's centre, so states at a band's very edge aren't sampled; a negative barrier means that the Fermi level lies in the band, and its size is rough", "VASP supplied the band edges' small steps from the k-mesh to the true extrema, and the spin–orbit shift", "the two mixed elements' chemical potentials differ as the energies of formation of AlN and GaN do, or as nearly as the contact allows", "in choosing the cells, any more or less N than a stoichiometric face has was priced at whichever end of the semiconductor's range of chemical potentials favours it least", "AlGaN₂ is an ordered crystal, which stands for the alloy with equal parts", "the search could add or remove outer atoms, so the element that meets the contact needn't be the one that usually ends this face"], "caution": "Some of these results are doubtful; see the notes after them.", "electron_barrier_eV": 2.06, "hole_barrier_eV": 2.12, "hse06_band_gap_eV": 4.18, "interface_energy_J_per_m2": 0.39, "interface_energy_with_no_reservoir_J_per_m2": 0.9, "values_are": "means over the cells", "cells_without_a_result": 0, "barrier_standard_error_eV": 0.27, "barrier_standard_error_is": "from the 0.27 eV by which such a contact's cells usually scatter", "chemical_potentials_against_the_elements_eV": {"Al": -2.6, "Ga": -0.65, "N": -0.65, "Zr": -0.31, "Pb": -0.51}, "cells": [{"contact_face": "(0001)", "contact_strains_percent": [-3.5, -3.5], "area_angstrom2": 60.0, "formula": "Al27Ga29N60Pb15Zr29", "electron_barrier_eV": 2.06, "hole_barrier_eV": 2.12, "interface_energy_J_per_m2": 0.39, "rough_electron_barrier_at_the_opposite_face_eV": 1.18, "depth_of_the_deepest_atom_whose_bonding_differs_from_the_bulks_angstrom": 5.2, "k_mesh": [4, 4, 1], "largest_force_eV_per_angstrom": 0.072, "relaxation_settled": true, "thickest_mixed_layer_angstrom": 4.2, "contact_atoms": 44, "contact_atoms_over_3.6_angstrom_from_the_semiconductors": 23, "structure_from_the_learned_potential": {"lattice_angstrom": [[6.291, 5.448, 0.0], [-7.864, 2.724, 0.0], [-0.608, -1.448, 39.09]], "species": ["N", "Zr", "Zr", "Zr", "Zr", "Pb", "Pb", "Pb", "Zr", "N", "Zr", "Ga", "N", "Zr", "Zr", "N", "Ga", "Ga", "N", "N", "N", "Ga", "Ga", "N", "N", "Ga", "N", "N", "Ga", "Ga", "Al", "Al", "Al", "Al", "Al", "Al", "Al", "N", "N", "N", "N", "N", "N", "N", "Ga", "Ga", "Ga", "Ga", "Ga", "Ga", "Ga", "N", "N", "N", "N", "N", "N", "N", "Al", "Al", "Al", "Al", "Al", "Al", "Al", "N", "N", "N", "N", "N", "N", "N", "Ga", "Ga", "Ga", "Ga", "Ga", "Ga", "Ga", "N", "N", "N", "N", "N", "N", "N", "Al", "Al", "Al", "Al", "Al", "Al", "Al", "N", "N", "N", "N", "N", "N", "N", "Ga", "Ga", "Ga", "Ga", "Ga", "Ga", "Ga", "N", "N", "N", "N", "N", "N", "N", "Al", "Al", "Al", "Al", "Al", "Al", "N", "N", "N", "N", "N", "N", "N", "Zr", "Zr", "Zr", "Pb", "Pb", "Pb", "Zr", "Zr", "Zr", "Zr", "Zr", "Pb", "Zr", "Pb", "Pb", "Zr", "Zr", "Zr", "Zr", "Pb", "Zr", "Pb", "Pb", "Zr", "Zr", "Zr", "Zr", "Pb", "Zr", "Pb", "Pb", "Zr", "Zr"], "cartesian_positions_angstrom": [[-0.672, 7.959, -14.732], [-2.243, 3.109, -14.391], [2.776, 4.031, -14.293], [-5.576, 3.434, -13.161], [5.465, 5.77, -13.294], [2.26, 6.468, -12.88], [0.455, 3.033, -12.87], [-2.807, 5.479, -12.826], [-0.322, 5.766, -10.846], [-1.544, 0.898, -11.096], [-2.078, 2.914, -11.066], [-4.794, 3.01, -10.228], [-0.537, 3.851, -10.007], [-7.432, 3.48, -10.475], [4.091, 4.534, -10.537], [-1.766, 6.916, -9.875], [1.398, 6.457, -8.407], [-0.127, 3.626, -8.061], [3.011, 5.266, -8.945], [-1.684, 2.674, -7.337], [-3.201, 5.455, -7.35], [-1.632, 6.439, -7.931], [-3.254, 3.597, -8.081], [-0.055, 0.08, -7.283], [1.501, 2.82, -7.289], [-1.913, 0.732, -7.489], [-0.024, 5.465, -7.407], [-4.728, 2.638, -7.246], [3.082, 3.882, -7.549], [-6.224, 3.697, -7.964], [-4.711, 2.693, -5.382], [-3.137, 5.426, -5.403], [-1.592, 2.752, -5.396], [0.017, 5.459, -5.455], [0.02, 0.011, -5.374], [1.527, 2.722, -5.372], [3.172, 5.441, -5.299], [-6.281, 3.632, -4.821], [3.138, 3.601, -4.822], [-3.155, 3.631, -4.821], [-1.568, 6.353, -4.855], [-1.547, 0.937, -4.794], [-0.022, 3.652, -4.841], [1.578, 6.333, -4.812], [-6.291, 3.632, -2.846], [3.145, 3.632, -2.846], [-3.145, 3.632, -2.846], [-1.573, 6.356, -2.846], [-1.573, 0.908, -2.846], [0.0, 3.632, -2.846], [1.573, 6.356, -2.846], [-4.718, 2.724, -2.178], [-3.145, 5.448, -2.178], [-1.573, 2.724, -2.178], [0.0, 5.448, -2.178], [0.0, 0.0, -2.178], [1.573, 2.724, -2.178], [3.145, 5.448, -2.178], [-4.718, 2.724, -0.286], [-3.145, 5.448, -0.286], [-1.573, 2.724, -0.286], [0.0, 5.448, -0.286], [0.0, 0.0, -0.286], [1.573, 2.724, -0.286], [3.145, 5.448, -0.286], [-6.291, 3.632, 0.286], [3.145, 3.632, 0.286], [-3.145, 3.632, 0.286], [-1.573, 6.356, 0.286], [-1.573, 0.908, 0.286], [0.0, 3.632, 0.286], [1.573, 6.356, 0.286], [-6.291, 3.632, 2.252], [3.145, 3.632, 2.252], [-3.145, 3.632, 2.252], [-1.573, 6.356, 2.252], [-1.573, 0.908, 2.252], [0.0, 3.632, 2.252], [1.573, 6.356, 2.252], [-4.718, 2.724, 2.919], [-3.145, 5.448, 2.919], [-1.573, 2.724, 2.919], [0.0, 5.448, 2.919], [0.0, 0.0, 2.919], [1.573, 2.724, 2.919], [3.145, 5.448, 2.919], [-4.721, 2.728, 4.808], [-3.146, 5.454, 4.808], [-1.571, 2.731, 4.81], [-0.002, 5.448, 4.808], [0.001, -0.003, 4.809], [1.582, 2.724, 4.819], [3.149, 5.436, 4.809], [-6.297, 3.619, 5.378], [3.163, 3.631, 5.406], [-3.149, 3.64, 5.396], [-1.576, 6.354, 5.412], [-1.577, 0.908, 5.387], [-0.001, 3.64, 5.368], [1.577, 6.355, 5.382], [1.577, 6.36, 7.316], [-1.593, 0.911, 7.324], [0.067, 3.609, 7.322], [-3.14, 3.665, 7.342], [-6.312, 3.679, 7.338], [-1.588, 6.352, 7.366], [3.126, 3.579, 7.397], [1.573, 2.71, 7.986], [-1.558, 2.742, 7.961], [0.014, 5.453, 8.008], [-4.73, 2.73, 7.989], [-0.024, 0.009, 8.028], [3.13, 5.438, 8.026], [-3.125, 5.444, 8.133], [-1.484, 2.798, 9.793], [0.058, 5.365, 9.837], [-4.736, 2.813, 9.812], [-0.107, 0.076, 9.865], [3.133, 5.339, 9.869], [-3.098, 5.419, 10.059], [-1.679, 0.994, 10.475], [-0.043, 3.686, 10.571], [-1.471, 6.4, 10.549], [-3.121, 3.514, 10.535], [1.596, 6.445, 10.63], [3.284, 3.669, 10.668], [-6.334, 3.42, 10.692], [1.59, 2.758, 11.326], [-0.164, 7.153, 11.958], [-2.984, 1.819, 11.942], [-0.421, 1.26, 13.743], [1.657, 5.201, 13.817], [-4.107, 3.997, 13.772], [-1.104, 4.249, 14.155], [4.49, 4.114, 14.109], [-0.35, 7.195, 14.918], [1.712, 2.591, 15.381], [-3.002, 1.75, 15.43], [3.309, 4.655, 16.957], [-0.184, 0.075, 17.247], [-0.746, 3.032, 16.997], [-5.09, 3.084, 17.166], [-2.817, 5.057, 16.786], [0.464, 5.676, 17.35], [-2.871, 1.724, 18.576], [1.79, 2.738, 18.581], [-0.329, 1.419, 20.122], [4.709, 4.267, 20.025], [1.842, 5.256, 20.172], [-3.775, 4.176, 20.027], [-0.906, 4.373, 20.147], [-6.064, 2.204, 20.254], [1.894, 2.665, 21.626], [-2.809, 1.83, 21.617], [3.438, 4.686, 23.043], [-0.043, 0.131, 23.068], [-0.563, 3.046, 23.242], [-4.967, 3.057, 23.124], [-2.607, 5.102, 23.176], [0.506, 5.714, 23.202]]}, "structure_relaxed_in_r2scan": {"lattice_angstrom": [[6.291, 5.448, 0.0], [-7.864, 2.724, 0.0], [-0.668, -1.379, 38.935]], "species": ["N", "Zr", "Zr", "Zr", "Zr", "Pb", "Pb", "Pb", "Zr", "N", "Zr", "Ga", "N", "Zr", "Zr", "N", "Ga", "Ga", "N", "N", "N", "Ga", "Ga", "N", "N", "Ga", "N", "N", "Ga", "Ga", "Al", "Al", "Al", "Al", "Al", "Al", "Al", "N", "N", "N", "N", "N", "N", "N", "Ga", "Ga", "Ga", "Ga", "Ga", "Ga", "Ga", "N", "N", "N", "N", "N", "N", "N", "Al", "Al", "Al", "Al", "Al", "Al", "Al", "N", "N", "N", "N", "N", "N", "N", "Ga", "Ga", "Ga", "Ga", "Ga", "Ga", "Ga", "N", "N", "N", "N", "N", "N", "N", "Al", "Al", "Al", "Al", "Al", "Al", "Al", "N", "N", "N", "N", "N", "N", "N", "Ga", "Ga", "Ga", "Ga", "Ga", "Ga", "Ga", "N", "N", "N", "N", "N", "N", "N", "Al", "Al", "Al", "Al", "Al", "Al", "N", "N", "N", "N", "N", "N", "N", "Zr", "Zr", "Zr", "Pb", "Pb", "Pb", "Zr", "Zr", "Zr", "Zr", "Zr", "Pb", "Zr", "Pb", "Pb", "Zr", "Zr", "Zr", "Zr", "Pb", "Zr", "Pb", "Pb", "Zr", "Zr", "Zr", "Zr", "Pb", "Zr", "Pb", "Pb", "Zr", "Zr"], "cartesian_positions_angstrom": [[-0.657, 7.905, -14.706], [-2.222, 3.038, -14.35], [2.791, 4.0, -14.304], [-5.559, 3.351, -13.142], [5.457, 5.703, -13.305], [2.29, 6.41, -12.801], [0.489, 2.952, -12.91], [-2.863, 5.407, -12.779], [-0.347, 5.761, -10.943], [-1.46, 0.866, -11.138], [-2.015, 2.865, -11.068], [-4.758, 2.964, -10.285], [-0.503, 3.854, -10.026], [-7.372, 3.442, -10.501], [4.118, 4.544, -10.544], [-1.755, 6.888, -9.876], [1.395, 6.476, -8.434], [-0.11, 3.634, -8.088], [3.059, 5.325, -8.929], [-1.666, 2.671, -7.328], [-3.202, 5.461, -7.353], [-1.623, 6.443, -7.956], [-3.241, 3.594, -8.082], [-0.064, 0.081, -7.273], [1.516, 2.841, -7.281], [-1.886, 0.741, -7.552], [-0.022, 5.472, -7.401], [-4.736, 2.655, -7.252], [3.087, 3.905, -7.562], [-6.231, 3.721, -7.999], [-4.714, 2.699, -5.396], [-3.138, 5.428, -5.414], [-1.592, 2.745, -5.404], [0.017, 5.459, -5.468], [0.012, 0.012, -5.383], [1.531, 2.725, -5.381], [3.173, 5.438, -5.294], [-6.286, 3.633, -4.812], [3.143, 3.6, -4.799], [-3.152, 3.632, -4.814], [-1.567, 6.354, -4.843], [-1.552, 0.934, -4.777], [-0.023, 3.651, -4.83], [1.58, 6.334, -4.811], [-6.291, 3.632, -2.846], [3.145, 3.632, -2.846], [-3.145, 3.632, -2.846], [-1.573, 6.356, -2.846], [-1.573, 0.908, -2.846], [0.0, 3.632, -2.846], [1.573, 6.356, -2.846], [-4.718, 2.724, -2.178], [-3.145, 5.448, -2.178], [-1.573, 2.724, -2.178], [0.0, 5.448, -2.178], [0.0, 0.0, -2.178], [1.573, 2.724, -2.178], [3.145, 5.448, -2.178], [-4.718, 2.724, -0.286], [-3.145, 5.448, -0.286], [-1.573, 2.724, -0.286], [0.0, 5.448, -0.286], [0.0, 0.0, -0.286], [1.573, 2.724, -0.286], [3.145, 5.448, -0.286], [-6.291, 3.632, 0.286], [3.145, 3.632, 0.286], [-3.145, 3.632, 0.286], [-1.573, 6.356, 0.286], [-1.573, 0.908, 0.286], [0.0, 3.632, 0.286], [1.573, 6.356, 0.286], [-6.291, 3.632, 2.252], [3.145, 3.632, 2.252], [-3.145, 3.632, 2.252], [-1.573, 6.356, 2.252], [-1.573, 0.908, 2.252], [0.0, 3.632, 2.252], [1.573, 6.356, 2.252], [-4.718, 2.724, 2.919], [-3.145, 5.448, 2.919], [-1.573, 2.724, 2.919], [0.0, 5.448, 2.919], [0.0, 0.0, 2.919], [1.573, 2.724, 2.919], [3.145, 5.448, 2.919], [-4.721, 2.727, 4.814], [-3.145, 5.453, 4.814], [-1.57, 2.732, 4.818], [-0.002, 5.447, 4.813], [0.001, -0.004, 4.816], [1.581, 2.723, 4.829], [3.15, 5.435, 4.815], [-6.295, 3.619, 5.373], [3.163, 3.629, 5.398], [-3.149, 3.641, 5.389], [-1.574, 6.352, 5.408], [-1.575, 0.909, 5.378], [0.003, 3.641, 5.368], [1.578, 6.354, 5.376], [1.577, 6.357, 7.322], [-1.589, 0.91, 7.328], [0.069, 3.616, 7.342], [-3.14, 3.664, 7.35], [-6.308, 3.673, 7.35], [-1.581, 6.347, 7.378], [3.136, 3.576, 7.402], [1.581, 2.709, 7.989], [-1.556, 2.74, 7.944], [0.021, 5.454, 8.011], [-4.724, 2.727, 7.978], [-0.021, 0.006, 8.007], [3.132, 5.433, 8.003], [-3.12, 5.44, 8.127], [-1.499, 2.787, 9.793], [0.05, 5.397, 9.868], [-4.734, 2.793, 9.823], [-0.101, 0.059, 9.865], [3.138, 5.346, 9.86], [-3.085, 5.412, 10.084], [-1.673, 0.986, 10.434], [-0.067, 3.696, 10.557], [-1.47, 6.408, 10.546], [-3.115, 3.512, 10.519], [1.605, 6.433, 10.598], [3.296, 3.68, 10.672], [-6.338, 3.433, 10.638], [1.575, 2.737, 11.216], [-0.204, 7.183, 12.042], [-3.0, 1.777, 11.94], [-0.467, 1.231, 13.695], [1.586, 5.218, 13.803], [-4.209, 3.985, 13.628], [-1.213, 4.254, 13.944], [4.433, 4.076, 13.865], [-0.501, 7.109, 14.892], [1.64, 2.604, 15.28], [-3.051, 1.803, 15.337], [3.268, 4.668, 16.826], [-0.259, 0.088, 17.203], [-0.814, 3.071, 16.908], [-5.181, 3.091, 17.064], [-2.892, 5.063, 16.493], [0.428, 5.67, 17.261], [-2.934, 1.74, 18.448], [1.739, 2.773, 18.471], [-0.387, 1.449, 20.006], [4.672, 4.297, 19.928], [1.794, 5.291, 20.084], [-3.8, 4.221, 19.91], [-0.954, 4.461, 20.05], [-6.089, 2.254, 20.083], [1.83, 2.672, 21.478], [-2.837, 1.864, 21.502], [3.412, 4.694, 22.878], [-0.081, 0.164, 22.964], [-0.612, 3.087, 23.159], [-5.016, 3.062, 22.984], [-2.652, 5.122, 23.069], [0.47, 5.734, 23.115]]}}], "notes_on_the_results": {"notes": ["in its cell the two crystals have mixed, so the interface isn't abrupt: the barrier there is that of the mixed layer found, and not of the contact's own crystal and face, and the interface energy includes the heat of that reaction, as far as this thin cell and short search let it go", "the search could add or remove atoms at the chemical potentials given, as if from a reservoir, and the interface energy includes what that gained; had the two crystals been their only source, with pure elements left over or the alloy's proportions shifted, the same cells would give 0.90 J/m², or less if those elements reacted in turn"]}, "run_times": ["structure search with the learned potential PET-MAD (158 atoms): 730 s on 16 vCPUs (AMD EPYC).", "structure search with the learned potential PET-MAD (160 atoms): 1,128 s on 16 vCPUs (AMD EPYC).", "r²SCAN relaxation of a contact's cell in our DFT code (160 atoms): 170 s on 16 vCPUs (AMD EPYC).", "r²SCAN single point of a contact's cell in our DFT code (160 atoms): 104 s on 32 vCPUs (AMD EPYC).", "r²SCAN single point of the bulk semiconductor in our DFT code (4 atoms): 4 s on 16 vCPUs (AMD EPYC).", "r²SCAN single points of the bulk references in our DFT code, 4 runs (1 to 16 atoms): 3 to 49 s each on 8 vCPUs (AMD EPYC).", "r²SCAN single points of the bulk references in our DFT code, 3 runs (1 to 4 atoms): 4 to 7 s each on 16 vCPUs (AMD EPYC)."]}